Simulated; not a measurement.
{"formula": "SrAlSi", "space_group": "P-6m2", "property": "Raman spectrum", "method": {"name": "harmonic modes at Γ, from force constants by perturbation theory in r²SCAN", "program": "The DFT code, with our own scripts for the modes and their symmetries", "known_error": "In our tests on 8 metals, half of 23 measured Raman lines were met within 2.1%, but three were 13 to 15% off."}, "notes": ["Only a few kinds of bond are examined in naming a mode's motion, so it may also stretch others.", "The lines' areas aren't calculated.", "The k-points can move a metal's low modes far: in our tests a denser mesh raised one by half in one metal, and made a large imaginary one real in another."], "caution": "Some of these results are doubtful; see the notes after them.", "structure": {"cell": {"a": 4.257, "c": 4.763}, "sites": [["Sr", "1a", 0, 0, 0], ["Al", "1d", "1/3", "2/3", 0.5], ["Si", "1f", "2/3", "1/3", 0.5]], "relaxed_in": "r²SCAN", "starting_structure": "a calculated one from the Materials Project"}, "values": {"lines_allowed_by_symmetry": 2, "strongest_line_cm-1": null, "strongest_line_percent_of_area": null, "strongest_line_efficiency_1e-9_per_cm_per_sr": null, "total_efficiency_1e-9_per_cm_per_sr": null, "lines": [{"frequency_cm-1": 157, "symmetry": "E′", "kinetic_energy_and_motion": "Sr 39%, Si 33%, Al 28%"}, {"frequency_cm-1": 435, "symmetry": "E′", "kinetic_energy_and_motion": "Al 53%, Si 47%; stretches Al–Si"}], "optical_modes_by_where_symmetry_allows_them": {"infrared": "2A2″", "Raman and infrared": "2E′"}}, "ground_state": {"method": "r²SCAN", "program": "dft", "energy_above_hull_meV_per_atom": 0, "magnetic_order": "none"}, "notes_on_the_results": {"notes": ["In r²SCAN the crystal has no gap, so any laser would be in resonance.", "A separate calculation of its harmonic spectrum, by frozen waves, found no imaginary mode at its own wavevectors."]}, "run_times": {"this_property": ["r²SCAN DFPT Γ-point phonons with their ground state (3 atoms, 3,584 k-points): 51 s on 16 vCPUs (AMD EPYC)."]}}